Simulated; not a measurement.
{"formula": "FeCoNiAl", "space_group": "F-43m", "property": "band gap", "method": {"name": "HSE06, without phonons or spin–orbit coupling", "program": "dft", "known_error": "In our tests HSE06 closed several narrow gaps, of up to 0.3 eV, and an optical one of 0.75 eV. A zero can also be false where the real crystal has a lower symmetry."}, "notes": ["The remaining notes are on the crystal's structure and ground state.", "r²SCAN puts the magnetic metals Cr, Fe and Co too low in energy beside many of their compounds, so one that has been made can seem unstable, most of all where that element is among its competing phases.", "r²SCAN can give a metal moments that are too large, or that the real one lacks, and can choose the wrong order."], "values": {"band_gap_eV": 0.0}, "structure": {"cell": {"a": 5.718}, "sites": [["Fe", "4a", 0, 0, 0], ["Co", "4c", 0.25, 0.25, 0.25], ["Ni", "4d", 0.75, 0.75, 0.75], ["Al", "4b", 0.5, 0.5, 0.5]], "relaxed_in": "r²SCAN", "starting_structure": "a calculated one from the Open Quantum Materials Database"}, "ground_state": {"method": "r²SCAN", "program": "dft", "energy_above_hull_meV_per_atom": 69, "band_gap_eV": 0.0, "magnetic_order": "ferromagnetic"}, "notes_on_the_results": {"notes": ["It isn't counted as a half-metal in HSE06: the minority spin has a gap of 1.81 eV, but the Fermi level lies at or beyond its upper edge."]}, "run_times": {"this_property": ["HSE06 single point with band energies (4 atoms, 7×7×7 k-mesh, bands at 9 k-points, spin-polarised): 25 s on 16 vCPUs (AMD EPYC).", "HSE06 single point (4 atoms, 7×7×7 k-mesh, spin-polarised): 16 s on 16 vCPUs (AMD EPYC).", "Together these used 11 vCPU-minutes."]}}